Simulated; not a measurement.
{"formula": "KEuCu2Te4", "space_group": "P4mm", "property": "surface energy and work function", "of": {"face": "(0 0 1)", "terminations": ["half a plane of K, with 2 Te at 2.90 Å beneath it as cut", "half a plane of K, with Te at 1.56 Å beneath it as cut"]}, "method": {"name": "r²SCAN+rVV10 on a slab", "program": "dft", "known_error": "In our r²SCAN tests on four faces of Fe and Ni, work functions were 0.25 to 1.0 eV too low, and Fe's mean surface energy matched measurement; other magnets' are untested."}, "notes": ["The slab was started in the crystal's magnetic order, and no other was tried at the face.", "The surface stress is rough: in our test on one face of a metal, it went from 0.8 to 1.9 N/m with the mesh and the thickness.", "The moments are sizes, for each element's outermost atoms, however deep those lie. Each is within a sphere whose radius is about 0.4 of its atom's shortest bond, so a change in that bond at the face changes the value by that alone.", "The cut leaves half of one plane on each side, and a face that ends in a whole plane can have very different values.", "The cut breaks 20.7 K–Te (3.48 to 3.64 Å) bonds per nm², for the two new faces together.", "The slab's two sides differ, so its energy and stress are their means, and any pair of numbers is in the order of the terminations.", "The slab is bare and stoichiometric. A learned potential (PET-OMat) chose its cut and starting positions, from which r²SCAN+rVV10 relaxed it, with its middle held. A reconstruction may have been missed, and no other thickness was tried.", "The values leave out spin–orbit coupling.", "The remaining notes are on the crystal's structure and ground state.", "r²SCAN puts Eu's filled 4f levels too high, which narrows the gap of a compound of divalent Eu or closes it, and its volume can be 5% too small."], "caution": "Some of these results are doubtful; see the notes after them.", "values": {"mean_surface_energy_J_per_m2": 0.46, "work_function_eV": [1.45, 2.69], "mean_tensile_surface_stress_averaged_over_directions_N_per_m": -0.1, "outer_atoms_move_out_from_slab_middle_A": [{"K": -0.36}, {"K": -0.22}], "moment_within_spheres_of_topmost_atoms_μB": [{"Eu": 6.8}, {"Eu": 6.8}], "their_moment_within_spheres_in_the_crystal_μB": [{"Eu": 6.82}, {"Eu": 6.82}]}, "structure": {"cell": {"a": 4.396, "c": 11.1}, "sites": [["K", "1a", 0, 0, 0], ["Eu", "1b", 0.5, 0.5, 0.4905], ["Cu", "2c", 0.5, 0, 0.7301], ["Te", "1a", 0, 0, 0.5857], ["Te", "1b", 0.5, 0.5, 0.859], ["Te", "2c", 0.5, 0, 0.261]], "relaxed_in": "r²SCAN+rVV10", "starting_structure": "a calculated one from the Materials Project", "slab": {"atoms": 16, "thickness_A": 11.1, "surface_cell": {"a": 6.22, "b": 6.22, "gamma": 90.0}}}, "ground_state": {"method": "r²SCAN+rVV10", "program": "dft", "energy_above_hull_meV_per_atom": 23, "magnetic_order": "ferromagnetic", "kind_of_order_is_decided_in_this_method": false}, "notes_on_the_results": {"notes": ["Those differ slightly, which adds to the error of any difference between the runs, and can by itself fail a check.", "Another cut of this face gives 0.47 J/m², as the mean of its two sides.", "The remaining notes are on the crystal's structure and ground state.", "The magnetic order is undecided, since the lowest states are too close to rank with confidence.", "r²SCAN+rVV10 can choose the wrong magnetic order in a metal."]}, "run_times": {"this_property": ["The learned potential PET-OMat, first guess at the structure, which DFT may not use (8 atoms): 10 s on 4 vCPUs (Intel Xeon).", "The learned potential PET-OMat, screening and relaxations of candidate slabs, 3 runs (at most 96 atoms): from 32 s (1 face) to 6.0 min (12 faces) on 16 vCPUs (AMD EPYC), summing to 7.4 min.", "r²SCAN+rVV10 relaxation in a fixed cell, 3 runs (24 atoms, 36 k-points, spin-polarised, cell with vacuum): from 2.9 min to 3.4 min (both of those: 6 steps) on 16 vCPUs (AMD EPYC), summing to 9.1 min.", "r²SCAN+rVV10 single point, 7 runs (spin-polarised): from 26 s (8 atoms, 1,014 k-points) to 2.1 min (24 atoms, 65 k-points, cell with vacuum) on 16 vCPUs (AMD EPYC), summing to 9.2 min.", "r²SCAN+rVV10 relaxation in a fixed cell, 2 runs (spin-polarised, cell with vacuum): 1.9 min (8 atoms, 81 k-points, 5 steps) and 4.7 min (16 atoms, 36 k-points, 4 steps) on 16 vCPUs (AMD EPYC).", "r²SCAN+rVV10 single point, 2 runs (spin-polarised, cell with vacuum): 1.7 min (8 atoms, 169 k-points) and 4.5 min (16 atoms, 81 k-points) on 16 vCPUs (AMD EPYC).", "Together these used 10 vCPU-hours.", "These runs were for 5 cuts of its faces together."]}}